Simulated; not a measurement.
{"formula": "C11H12Br2N2Pd", "space_group": "P-1", "property": "refractive index and optical absorption", "method": {"name": "r²SCAN+rVV10 by independent particles, moved to HSE06's gap, without excitons, local fields, phonons or spin–orbit coupling", "program": "dft", "known_error": "In our tests on three crystals of molecules or rare-gas atoms the refractive index was 6 to 9% too high, partly because their relaxed cells are denser than the measured ones."}, "notes": ["The onsets rest on HSE06's gap, which is too narrow in such crystals, and leave out excitons, which lower a real edge and so take back much of that error, or reverse it. In our two tests, that gap lay 0.3 and 0.4 eV above the measured edge of absorption.", "Coordinates of k are in the reciprocal axes of the conventional cell."], "caution": "Some of these results are doubtful; see the notes after them.", "values": {"refractive_index_at_long_wavelengths": 1.92, "electronic_permittivity": 3.68, "refractive_index_at_589_nm": 2.01, "refractive_index_at_589_nm_by_polarisation": {"at 34° from c": 1.83, "at 12° from a": 1.99, "at 32° from b": 2.2}, "birefringence_at_long_wavelengths": 0.305, "birefringence_at_589_nm": 0.371, "abbe_number": null, "onset_of_direct_absorption_at_1_per_μm_eV": 2.69, "onset_above_band_gap_eV": 0.32, "onset_of_direct_absorption_at_10_per_μm_eV": 3.71, "direct_absorption_at_589_nm_per_μm": 0, "efficiency_of_an_ideal_solar_cell_0.5_μm_thick_by_direct_absorption_percent": 10.4}, "structure": {"cell": {"a": 5.674, "b": 8.115, "c": 13.754, "alpha": 85.55, "beta": 86.29, "gamma": 80.16}, "sites": [["N", "2i", 0.0005, 0.1621, 0.4069], ["N", "2i", 0.0312, 0.9324, 0.3287], ["H", "2i", -0.0324, 0.4249, 0.2362], ["H", "2i", 0.0774, 0.6594, 0.4901], ["H", "2i", 0.0369, 0.1547, 0.1852], ["H", "2i", 0.1076, 0.3973, 0.407], ["H", "2i", 0.2276, 0.2448, 0.4986], ["H", "2i", 0.1997, 0.6126, 0.9541], ["H", "2i", 0.3302, 0.0315, 0.714], ["H", "2i", 0.3313, 0.9901, 0.3982], ["H", "2i", 0.2936, 0.8754, 0.9686], ["H", "2i", 0.3676, 0.7379, 0.6152], ["H", "2i", 0.3685, 0.0142, 0.1004], ["H", "2i", 0.3887, 0.401, 0.8589], ["Pd", "2i", 0.1763, 0.7135, 0.255], ["C", "2i", 0.0688, 0.2948, 0.4585], ["C", "2i", 0.1468, 0.023, 0.3793], ["C", "2i", 0.1412, 0.3878, 0.1985], ["C", "2i", 0.1996, 0.9828, 0.676], ["C", "2i", 0.1807, 0.2266, 0.167], ["C", "2i", 0.221, 0.8392, 0.6276], ["C", "2i", 0.2935, 0.5084, 0.1911], ["C", "2i", 0.3652, 0.6355, 0.915], ["C", "2i", 0.3773, 0.1432, 0.1137], ["C", "2i", 0.4238, 0.7933, 0.9255], ["C", "2i", 0.482, 0.5072, 0.86], ["Br", "2i", 0.0769, 0.1945, 0.8855], ["Br", "2i", 0.493, 0.6258, 0.3713]], "relaxed_in": "r²SCAN+rVV10", "starting_structure": "a measured one from the Crystallography Open Database"}, "ground_state": {"method": "r²SCAN+rVV10", "program": "dft", "energy_above_hull_meV_per_atom": 273, "magnetic_order": "none"}, "notes_on_the_results": {"notes": ["Every transition is moved up by 0.97 eV, which makes the least direct gap 2.39 eV, as in HSE06. The band gap in HSE06 is 2.37 eV, and without phonons nothing is absorbed between the two.", "The transition across r²SCAN+rVV10's least direct gap, at the zone-boundary point k = (0, 0.5, 0.5), is forbidden or nearly so: its Kane energy 2|p|²/m is under 0.01 eV. The first transition at that point whose mean Kane energy is 1 eV or more lies 2.36 eV higher.", "Some polarisation reaches 1 per μm at 2.47 eV, and at 2.80 eV all of them do, a spread of 0.32 eV. The first polarisation lies at 52° from b and the last at 17° from a, 54° apart. In between, the strongest absorption falls back to 1.1 per μm, at 2.62 eV.", "Up to 9 eV, the mean ε₂, smoothed by 0.1 eV, has peaks of 2.9 at 4.7 eV, 4.8 at 5.8 eV and 5.1 at 6.4 eV.", "The mean index rises by 0.0906 from 656 to 486 nm, for an Abbe number of 11.2, which doesn't count, since the crystal absorbs at or near those wavelengths.", "Sunlight (AM1.5G) offers 7.9 mA/cm² above the band gap of 2.37 eV, of which a film 500 nm thick on a mirror, with no reflection at its front, absorbs 5.5. With only the radiative loss of a perfect absorber with that gap, a film's efficiency would be 10.4%.", "Spin–orbit coupling, which is left out, narrows the band gap by 0.05 eV, and may move the onsets by as much.", "The remaining notes are on the crystal's structure and ground state.", "In our tests on crystals of molecules, so narrow a gap in r²SCAN+rVV10 was typically 25 to 40% narrower than HSE06's."]}, "run_times": {"this_property": ["HSE06 single point with band energies (56 atoms, 18 k-points, bands at 7 k-points): 38 s on 32 vCPUs (Intel Xeon).", "r²SCAN+rVV10 single point with independent-particle optics (56 atoms, 30 k-points, 252 bands, k·p interpolation between the k-points): 30 s on 16 vCPUs (AMD EPYC).", "r²SCAN+rVV10 single point with independent-particle optics (56 atoms, 30 k-points, 1 k-point for the optics, 78 empty bands): 39 s on 16 vCPUs (Intel Xeon).", "Together these used 39 vCPU-minutes."]}}